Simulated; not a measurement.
{"formula": "Zn2GeSiN4", "space_group": "I-4", "property": "point defect", "of": {"defect": "Zn vacancy", "site": ["Zn", "2c", 0, 0.5, 0.25]}, "method": {"name": "DD-RSH-CAM supercell at one k-point, with the atoms held where r²SCAN left them after a search in PBEsol, and corrected for its size", "program": "VASP 6.6.1, with our DFT code for the band gap and the permittivities, and pydefect 0.10.1 for the correction", "known_error": "This sort of defect wasn't checked systematically, but donors' levels deeper than 0.1 eV were 0.4 eV from measured ones on average, and anion vacancies' 0.2 eV."}, "notes": ["At a charge of 0 or above, the vacancy's holes can bond the anions around it in many ways. So further starting structures brought those anions together, or moved one towards the empty site. The most promising new structures, if any, were also relaxed in r²SCAN, and count where it finds them clearly lower. A still lower one isn't ruled out.", "Only the nearest neighbours are listed, so longer bonds may be left out.", "The remaining notes are on the crystal's structure and ground state.", "The gap in r²SCAN is typically 20 to 30% too narrow, by our tests."], "caution": "Some of these results are doubtful; see the notes after them.", "structure": {"cell": {"a": 4.496, "c": 8.515}, "sites": [["Zn", "2a", 0, 0, 0], ["Zn", "2c", 0, 0.5, 0.25], ["Ge", "2b", 0, 0, 0.5], ["Si", "2d", 0, 0.5, 0.75], ["N", "8g", 0.2059, 0.2607, 0.6299]], "relaxed_in": "r²SCAN", "starting_structure": "a calculated one from the Open Quantum Materials Database"}, "values": {"host_band_gap_eV": 4.59, "stable_charges": null, "transition_levels": [{"charges": "+4/+1", "above_valence_band_eV": null, "below_conduction_band_eV": null}, {"charges": "+1/-1", "above_valence_band_eV": null, "below_conduction_band_eV": null}, {"charges": "-1/-2", "above_valence_band_eV": 2.26, "below_conduction_band_eV": 2.32}]}, "ground_state": {"method": "r²SCAN", "program": "our DFT code", "energy_above_hull_meV_per_atom": 9, "magnetic_order": "none"}, "notes_on_the_results": {"notes": ["Charges from +4 to −2 were calculated, in a supercell of 80 atoms whose images lie 9.6 Å apart. There, at one mean-value k-point, away from Γ, VASP relaxed 40 defect structures with PBEsol, and then, with r²SCAN, the best at each charge that the defect held. A relaxation stops, often at its first step in the second functional, once it is predicted to gain under 4 meV more in the first or 8 meV in the second, and that gain is counted. One that runs out of steps may have up to 50 meV left. The size correction (after Kumagai and Oba) uses a static permittivity of 9.5 to 9.8 by axis. Of two sites it is on the one that is lowest at a charge of −2, by 0.16 eV in PBEsol. Its other charges were started only there, and on another site its levels may differ.", "VASP then ran DD-RSH-CAM on eight of the defect's structures and on the perfect cell, with the atoms held. Those are the states that were stable in r²SCAN or might become so, and the hybrid hasn't tested any other charge. The valence-band top is the perfect cell's highest level, moved by r²SCAN's step from its k-point to the true top, and the gap of 4.6 eV is DD-RSH-CAM's by our DFT code. DD-RSH-CAM's share of exact exchange falls from 100% at short range to 19% at long range, which is the inverse of the crystal's electronic permittivity, and is half way between at 0.3 Å.", "The study in r²SCAN has these doubts. The closed shell at a charge of +2 came out unstable beside a stable open one, from whose structure it wasn't started. So a lower form or spin of it may have been missed, and its energy and levels aren't settled. With the Fermi level at the valence-band top, Ge on Zn's site and a distant vacancy of Ge together cost 3.9 eV less, so there this vacancy may turn into such a pair. The hybrid ran only on its structures, so a level beside a charge of +2 isn't settled here either.", "A carrier that is widely spread in r²SCAN isn't shown to be localised in the hybrid. In so small a cell its exchange with itself and the size correction then make its level too deep, so that isn't settled.", "As the Fermi level rises through the gap, the defect's charge seems to go from +4 to +1, then −1, then −2. (+4/+1) isn't settled, and came out 0.63 eV above the valence-band top and 3.96 eV below the conduction-band bottom. It takes more than one electron at once (negative U), and there the charge +3 lies 0.39 eV higher and +2 lies 0.62 eV higher. (+1/−1) isn't settled, and came out 1.40 eV above the valence-band top and 3.19 eV below the conduction-band bottom. It takes more than one electron at once (negative U), and there the charge 0 lies 0.16 eV higher. (−1/−2) lies 2.26 eV above the valence-band top and 2.32 eV below the conduction-band bottom.", "Counting from the valence-band top, the study from r²SCAN's energies, in HSE06's gap of 4.0 eV, has (+4/+1) at 0.31 eV; (+1/−1) unsettled at 0.78 eV; (−1/−2) at 1.77 eV. That puts (+4/+1) 3.70 eV and (−1/−2) 2.23 eV below HSE06's conduction-band bottom. That study's energy at a charge of −1 isn't plain r²SCAN's, whose self-interaction tends to spread a carrier. The trapped hole's energy is taken from its orbital, as calculated in the same structure without that carrier. Not all of that study's levels are settled.", "At a charge of −2, its 4 nearest N (at first 2.04 Å away) move about 0.1 Å outwards. At a charge of −1, with one unpaired electron and 74% of the atoms' spin on one N, its 4 nearest N (at first 2.04 Å away) move about 0.1 Å outwards. At a charge of +1, with one unpaired electron and 67% of the atoms' spin on three N, its 4 nearest N (at first 2.04 Å away) move about 0.15 Å outwards. At a charge of +4, one N atom nearby moves 2.4 Å, into the empty site, and then has 2 N at 1.36 Å.", "At a charge of +4, DD-RSH-CAM leaves a force of 2.8 eV/Å, net of any in the perfect cell, on an atom, so that state might gain up to some tenths of an eV by relaxing. With self-interaction taken out, the study in r²SCAN traps a hole 1.77 eV from the valence-band top, at a charge of −1. Methods can differ by half an eV or more on such a carrier, even on one structure.", "Another form of this crystal is 4 meV per atom lower, so this one may be unstable to a distortion that this supercell can't hold."]}, "run_times": {"this_property": ["Our DFT code, r²SCAN DFPT permittivity and Born charges with their ground state (8 atoms, 5×5×5 k-mesh, further k-points of its own for the field's response): 27 s on 4 vCPUs (AMD EPYC).", "Our DFT code, RPA@r²SCAN dielectric matrix at one q-point with its ground state (8 atoms, 9 k-points, 772 empty bands, 150 eV screening cutoff): 15 s on 4 vCPUs (AMD EPYC).", "Our DFT code, DD-RSH-CAM single point (8 atoms, 75 k-points): 12 s on 16 vCPUs (AMD EPYC).", "Our DFT code, DD-RSH-CAM's screened stand-in single point with band energies (8 atoms, 75 k-points, bands at 3 k-points): 29 s on 16 vCPUs (AMD EPYC).", "Our DFT code, r²SCAN single point (8 atoms, 5×5×5 k-mesh): 5 s on 4 vCPUs (AMD EPYC).", "Our DFT code, HSE06 single point with band energies (8 atoms, 75 k-points, bands at 3 k-points): 25 s on 16 vCPUs (AMD EPYC).", "Our DFT code, r²SCAN single point with band energies (8 atoms, 245 k-points, bands at 4 k-points): 7 s on 4 vCPUs (AMD EPYC).", "Our DFT code, r²SCAN DFPT Γ-point phonons, permittivity and Born charges with their ground state (8 atoms, 5×5×5 k-mesh, further k-points of its own for the field's response): 21 s on 16 vCPUs (Intel Xeon).", "pydefect, finite-size charge corrections, 56 runs: 2 to 4 s each on 4 vCPUs, summing to 2.3 min.", "Its runs, timed or not, include those on the perfect crystal, and the semilocal search for the defect's structures."]}}